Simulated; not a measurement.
{"formula": "Ti2Te", "space_group": "C2/m", "property": "relaxed structure and formation energy", "method": {"name": "r²SCAN", "program": "dft", "known_error": "On compounds other than oxides and halides in our tests, it missed measured formation enthalpies by 0.06 eV per atom and volumes by 1.6% on average. Its competing phases and elements may have used any of our builds. Put on one zero, their energies agreed within 0.13 meV per atom in nine of ten, but about one magnetic run in fifty ended in another state."}, "notes": ["A learned potential took the relaxation's first steps, and DFT finished it. No distortion of lower symmetry was looked for, except any that an order of spins or orbitals brings, so the crystal may be unstable against one.", "The values with spin–orbit coupling rest on a further run, with no atom moved and the spins started along c. All the others leave it out.", "The hull is built from a list of measured and predicted phases of these elements, in the same method. Most of those were relaxed by a learned potential and then loosely by DFT, which in a few left the potential's cell as it was.", "In our tests the cohesive energies of 22 transition metals missed by 0.4 eV per atom on average, and a compound carries its elements' errors in proportion.", "The states at the Fermi level are averaged over about 0.1 eV.", "A label such as Ti1 counts that element's sites, in the structure's order.", "The formation energy is relative to ω-Ti (lower in r²SCAN than its usual form) and trigonal Te.", "r²SCAN can give a metal moments that are too large, or that the real one lacks, and can choose the wrong order."], "values": {"formation_energy_eV_per_atom": -0.558, "energy_above_hull_meV_per_atom": 33, "cohesive_energy_eV_per_atom": 4.44, "band_gap_eV": 0.0, "states_at_fermi_level_per_eV_per_atom": 0.62, "unenhanced_sommerfeld_coefficient_mJ_per_K2_per_mol_of_atoms": 1.46, "density_g_per_cm3": 5.97, "volume_Å3_per_atom": 20.69, "magnetic_order": "antiferromagnetic", "kind_of_order_is_decided_in_this_method": true, "net_moment_μB_per_formula_unit": 0.0, "formation_energy_with_spin_orbit_eV_per_atom": -0.551, "band_gap_with_spin_orbit_eV": 0.0, "states_at_fermi_level_with_spin_orbit_per_eV_per_atom": 0.62, "dimensions_of_bonding": 3, "is_polar": false, "nearest_neighbours_Å": {"Ti–Ti": 2.73, "Ti–Te": 2.75}, "neighbours": {"Ti1": "9 Ti at 2.76 to 3.32 Å and 2 Te at 2.80 Å", "Ti2": "5 Te (3 at 2.75 and 2 at 2.76 Å) and 5 Ti (2 at 3.11, 2 at 3.30 and 1 at 3.32 Å)", "Ti3": "10 Ti at 2.73 to 3.11 Å and 2 Te at 2.89 and 2.96 Å", "Ti4": "7 Ti at 2.76 to 3.16 Å and 3 Te (2 at 2.84 and 1 at 2.91 Å)", "Te1": "6 Ti (3 at 2.75, 2 at 2.84 and 1 at 2.89 Å)", "Te2": "6 Ti at 2.76 to 2.96 Å"}, "lowest_mixture_of_other_formulas": [{"formula": "Ti5Te4", "space_group": "I4/m", "share_of_atoms": 0.75, "formation_energy_eV_per_atom": -0.788, "structure_is_from": "the Materials Project"}, {"formula": "Ti", "share_of_atoms": 0.25}], "energy_above_that_mixture_meV_per_atom": 33}, "structure": {"cell": {"a": 14.3, "b": 3.676, "c": 9.449, "beta": 91.25}, "sites": [["Ti", "4i", 0.082, 0, 0.4198], ["Ti", "4i", 0.2106, 0, 0.1309], ["Ti", "4i", 0.262, 0, 0.6058], ["Ti", "4i", 0.4053, 0, 0.3632], ["Te", "4i", 0.1469, 0, 0.8537], ["Te", "4i", 0.4257, 0, 0.8036]], "relaxed_in": "r²SCAN", "before_relaxation": {"source": "a calculated one from the Open Quantum Materials Database", "space_group": "C2/m", "cell": {"a": 14.24, "b": 3.609, "c": 9.499, "beta": 90.95}, "sites": [["Ti", "4i", 0.0877, 0, 0.4293], ["Ti", "4i", 0.2158, 0, 0.1315], ["Ti", "4i", 0.2539, 0, 0.6091], ["Ti", "4i", 0.4055, 0, 0.3539], ["Te", "4i", 0.139, 0, 0.8631], ["Te", "4i", 0.4213, 0, 0.7962]]}}, "notes_on_the_results": {"notes": ["Through its 2 to 5 Te, each Ti shares edges with 1 to 8 Ti, and corners with 6 to 13 Ti (Ti–Te–Ti 60 to 140°).", "Only estimates put some other structures of this formula higher, so one may still be lower. They rest partly on a stored DFT result in the DFT code's r²SCAN+D4, shifted by a fit to the scale of the DFT code's r²SCAN, and partly on a structure that a learned potential relaxed, and DFT didn't. The nearest are in space groups Pnma and Pnnm, and are estimated to lie about 20 and 30 meV per atom higher.", "The relaxed crystal is itself among the listed phases, one built by analogy with a form of Hf₂Te."]}, "run_times": {"relaxation_and_ground_state": ["The learned potential PET-MAD, first guess at the structure, which DFT may not use (12 atoms): 11 s on 4 vCPUs (AMD EPYC).", "r²SCAN single point (12 atoms, 40 k-points, spin-polarised): 16 s on 4 vCPUs (AMD EPYC).", "r²SCAN single point, 25 runs: from 7 s (12 atoms, 225 k-points, light settings) to 83 s (24 atoms, 144 k-points, spin-polarised, light settings) on 16 vCPUs (AMD EPYC), summing to 14 min.", "r²SCAN relaxation, 3 runs (spin-polarised): from 36 s (12 atoms, 160 k-points, 6 steps) to 46 s (24 atoms, 80 k-points, 6 steps) on 16 vCPUs (AMD EPYC), summing to 2.1 min.", "r²SCAN single point, 7 runs (spin-polarised, light settings): from 65 s (24 atoms, 135 k-points) to 3.4 min (24 atoms, 144 k-points) on 16 vCPUs (AMD EPYC), summing to 16 min.", "r²SCAN single point (24 atoms, 144 k-points, spin-polarised, light settings): 7.7 min on 32 vCPUs (AMD EPYC).", "r²SCAN single point with band energies (24 atoms, 216 k-points, bands at 153 k-points, spin-polarised): 98 s on 16 vCPUs (AMD EPYC).", "r²SCAN single point with density of states (24 atoms, 36 k-points, 288-point k-mesh for the density of states, spin-polarised): 33 s on 16 vCPUs (AMD EPYC).", "r²SCAN+SOC single point with density of states (24 atoms, 36 k-points, 288-point k-mesh for the density of states): 21 min on 16 vCPUs (AMD EPYC).", "Together these used 19 vCPU-hours."]}}